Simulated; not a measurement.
{"material": "amorphous SiO₂/largely crystalline HfO₂ with an oxide layer of W, at 10.9×10¹⁴ cations/cm²", "family": "thinner and thicker dipole layers between amorphous silica and largely crystalline hafnia", "design": {"dopant": "W", "codopant": null, "share": 50, "cations": 12}, "added_cations_1e14_per_cm2": {"W": 10.88}, "method": "Learned potentials made this structure. NEP89 quenched the two films, and PET-MAD relaxed them, and then, with every mass set to 25 u, melted the middle of the stack at 5000 K, held it at 3200 K for 4.5 ps, cooled it to 1400 K in 9 ps and then to 100 K, and relaxed it. r²SCAN at 500 eV (PAW, Γ point, dipole correction) then relaxed it for up to 12 steps, towards 0.12 eV/Å. Atoms tagged 0 stayed where the potentials put them, and those tagged 2 moved as one body. The undoped stacks' and crystalline oxides' values were calculated beforehand in the DFT code, with the same PAW files. A threshold shift is the vacuum step of a blank, which is the same stack with a layer of HfO₂, less this stack's. Each film's order is measured by the strongest Bragg peak of its outermost 12 cations, which is 1 in a perfect crystal. With only that many atoms, even a glass has a sizeable peak by chance. They are mostly atoms that are held during the melt, so either film can be less ordered nearer the layer. A cell counts only if a chain of bonds to oxygen joins the silica to the hafnia. By our own rule, a bond is within 1.25 times the sum of two covalent radii, or 3.1 Å for Ag, Cd, Hg, Tl, Pb, Bi and Po. This test wasn't applied to the blank's cells, or to those of the check against measurements. The blank's layer has as many cations as this one. What HSE06 adds to the blank is taken from a blank with eight.", "check_against_measurements": "At this dose the method failed its check. With La, Al and Y, mean shifts from the blank were 0.37 V off, where predicting no shift gives 0.29, though the three came out in the measured order. From the stack with no layer, which wasn't the check's zero, they were 0.20 V off. The measured values were interpolated or scaled from other doses, and the other elements and quantities are unchecked at this one. No measured shift was compared for W.", "limits": "There is no silicon channel, gate metal or fixed charge, and the layer was put at the interface by hand. The potentials have no explicit long-range electrostatics. PET-MAD's energies favour large dipoles more than r²SCAN's do, so it probably exaggerates differences between layers. The slab's free faces can set its gap. The melt's height is fixed by an assumed volume for each oxide, which the added thickness mostly repeats.", "zero_of_the_shifts": "The blank only adds HfO₂ to HfO₂, which should shift nothing, yet its vacuum step lies 0.41 ± 0.05 V from that of the stack with no layer, for an unknown cause. So the zero of these shifts is unsure by about that much, and those from the blank were mostly more negative than the measured ones. This layer's mean shift is negative from the blank and positive from the stack with no layer, so the calculation doesn't show which way it moves a threshold.", "threshold_shift_of_all_cells_V": {"mean": -0.392, "standard_error": 0.086, "cells": 108, "mean_from_the_stack_with_no_layer": 0.01}, "r2SCAN": {"vacuum_step_hafnia_less_silica_eV": -1.858, "slab_gap_eV": 2.652, "highest_filled_state_shares": {"Si": 0.0, "O": 0.97, "Hf": 0.0, "W": 0.03}, "lowest_empty_state_shares": {"Si": 0.0, "O": 0.39, "Hf": 0.01, "W": 0.6}, "threshold_shift_V": 0.493, "largest_force_left_eV_per_angstrom": 0.555, "dopants": {"W": {"effective_coordination_number": 4.44, "oxygen_bond_angstrom": 1.825, "share_of_its_oxygens_on_Si": 0.1, "share_of_its_oxygens_on_Hf": 0.18}}, "strongest_Bragg_peak_of_the_outermost": {"Hf": 1.0, "Si": 0.5}, "fewest_bonds_to_cut_to_part_the_films": 4, "Si_O_Si_bridges": 46, "oxygens_on_one_Si": 4, "O_O_bonds": 0}, "structure_from_the_learned_potentials": {"cell_angstrom": [10.5, 10.5, 33.0], "elements": "Si O O O O Si Si O O O Si O Si O O Si Si O Si Si O O O O O O O Si O O Si O O O O O O O Si O Si Si O O Si O Si O O O O Si O O O O Si O O O Si O O Si O O Si O O Si Si Si O O O O Hf O O Hf Hf O O O O O Hf O O O O O Hf O O O Hf O O O O O O Hf O O Hf Hf Hf O O O O O Hf O O Hf Hf Hf O O Hf O O Hf O O O O Hf Hf O O Hf O Hf O Hf Hf O Hf Hf O W W O O O W O O O W O W O O O O O O O O O O O W O O O O O O O O O O W O W O O W W O O W O O O W", "tags": "111110100100100011010101010011010011110010011010100100100001111001011011112111211211121112121122212211112122121221111112222221212122112222122222111111111111111111111111111111111111111111111111", "positions_angstrom": [[7.645, 3.09, 13.91], [6.951, 8.254, 12.716], [2.638, 8.565, 11.124], [8.492, 10.155, 12.328], [8.204, 4.261, 12.936], [1.683, 9.349, 5.931], [9.143, 6.928, 9.634], [3.358, 4.165, 8.527], [4.925, 0.256, 5.689], [8.778, 8.408, 10.264], [9.61, 0.079, 6.116], [5.833, 0.377, 8.156], [3.196, 2.012, 11.45], [0.012, 7.313, 8.808], [5.95, 8.423, 5.359], [5.747, 9.278, 8.425], [8.326, 1.918, 10.004], [2.401, 3.343, 11.86], [7.364, 8.308, 6.203], [6.01, 1.325, 11.954], [2.105, 6.207, 7.774], [0.205, 4.55, 12.341], [8.967, 1.576, 5.937], [6.93, 1.895, 13.13], [4.511, 8.769, 7.48], [5.801, 8.874, 10.0], [7.072, 8.589, 7.787], [4.584, 9.181, 5.886], [9.271, 0.604, 10.169], [2.414, 0.652, 11.901], [1.116, 0.447, 8.236], [4.642, 2.144, 12.117], [8.209, 4.13, 6.628], [3.106, 8.949, 5.208], [9.198, 8.168, 14.057], [2.437, 6.085, 12.212], [6.839, 1.616, 10.587], [5.548, 10.278, 12.108], [8.014, 2.541, 6.86], [8.266, 6.064, 8.528], [8.025, 9.168, 13.512], [0.682, 6.831, 7.403], [0.907, 7.991, 6.324], [0.298, 9.452, 11.706], [5.79, 8.737, 11.654], [1.533, 2.036, 8.221], [9.354, 9.739, 11.031], [8.243, 2.182, 8.431], [1.46, 5.026, 10.074], [2.145, 10.183, 7.243], [6.48, 2.259, 6.452], [1.744, 9.882, 11.146], [10.131, 0.107, 7.673], [10.202, 5.732, 6.747], [10.109, 1.783, 16.971], [7.892, 6.78, 6.034], [8.597, 5.654, 6.978], [3.987, 2.076, 7.261], [8.492, 9.428, 5.796], [9.086, 5.916, 10.911], [1.65, 4.752, 11.674], [3.659, 6.454, 9.916], [9.01, 3.22, 10.699], [5.31, 1.259, 6.893], [0.48, 10.253, 5.237], [3.491, 1.912, 9.862], [3.064, 2.584, 8.459], [1.413, 10.322, 9.649], [4.788, 7.515, 11.957], [2.675, 5.5, 9.094], [3.351, 7.144, 11.365], [9.226, 4.492, 11.691], [1.72, 6.383, 19.267], [5.017, 2.638, 18.437], [1.892, 9.208, 25.978], [5.919, 10.1, 18.411], [7.148, 9.251, 22.518], [7.178, 7.801, 23.968], [8.891, 9.208, 25.977], [3.805, 9.372, 22.359], [1.96, 6.66, 23.664], [3.643, 8.882, 27.791], [3.614, 5.329, 24.142], [7.151, 0.066, 24.158], [0.34, 7.877, 23.607], [1.888, 1.236, 25.777], [0.245, 4.17, 22.162], [1.868, 10.347, 22.215], [5.251, 5.416, 22.215], [5.392, 3.957, 25.977], [7.288, 2.579, 23.599], [8.892, 3.96, 25.98], [5.36, 6.784, 23.691], [3.586, 7.933, 23.846], [3.641, 1.189, 27.731], [0.141, 6.441, 27.741], [3.643, 10.321, 26.26], [6.613, 3.739, 14.972], [7.142, 6.44, 27.736], [1.893, 3.96, 25.975], [8.921, 0.13, 22.178], [5.455, 8.13, 22.149], [5.471, 0.095, 22.225], [5.376, 1.487, 23.64], [0.144, 3.63, 27.79], [7.034, 5.349, 24.144], [5.391, 7.736, 27.367], [0.141, 10.323, 26.261], [6.875, 4.21, 22.447], [7.14, 3.63, 27.792], [0.191, 5.367, 24.082], [0.141, 8.884, 27.79], [8.889, 1.236, 25.78], [3.659, 0.103, 24.06], [3.586, 4.016, 22.454], [3.589, 2.585, 23.937], [1.897, 2.814, 22.109], [8.895, 1.37, 23.745], [8.92, 6.621, 23.626], [8.891, 7.736, 27.367], [8.893, 6.488, 25.783], [3.643, 6.44, 27.739], [5.391, 2.485, 27.366], [5.389, 1.235, 25.78], [0.141, 1.19, 27.733], [1.872, 1.412, 23.584], [7.14, 8.881, 27.791], [8.398, 6.009, 18.492], [5.389, 6.483, 25.783], [3.43, 3.88, 20.219], [8.892, 2.485, 27.366], [1.891, 7.737, 27.37], [5.3, 2.892, 22.151], [3.768, 9.108, 19.938], [0.142, 5.075, 26.268], [5.393, 9.207, 25.975], [3.643, 5.074, 26.265], [7.142, 1.189, 27.737], [0.012, 9.369, 22.305], [7.142, 5.072, 26.265], [1.89, 6.488, 25.786], [1.892, 2.485, 27.363], [7.143, 10.323, 26.263], [3.642, 3.631, 27.79], [3.068, 7.89, 15.517], [7.781, 10.283, 18.998], [0.151, 4.321, 18.117], [8.164, 7.374, 16.35], [9.957, 9.905, 15.896], [4.942, 4.666, 15.073], [3.398, 8.383, 13.937], [7.667, 0.862, 17.173], [1.922, 5.322, 22.162], [10.194, 5.897, 18.784], [8.87, 8.047, 22.151], [4.232, 9.577, 18.117], [10.109, 3.09, 20.448], [4.369, 9.025, 16.329], [1.253, 8.074, 15.463], [6.993, 1.616, 19.759], [10.204, 5.802, 20.542], [2.49, 7.775, 21.568], [6.942, 4.28, 20.356], [7.358, 9.417, 20.461], [8.794, 4.959, 22.396], [10.479, 7.268, 17.555], [3.441, 0.61, 17.942], [9.925, 7.5, 15.666], [8.837, 2.25, 14.694], [0.133, 0.078, 24.112], [1.578, 2.181, 18.833], [8.433, 3.174, 18.267], [3.947, 3.531, 15.894], [4.491, 4.714, 13.438], [6.319, 4.711, 17.749], [2.666, 8.364, 17.948], [3.689, 1.22, 20.546], [5.774, 7.479, 18.178], [3.408, 2.362, 19.322], [8.571, 9.027, 18.164], [6.837, 6.428, 17.305], [10.153, 5.897, 15.195], [0.571, 8.907, 20.155], [8.844, 0.762, 15.845], [6.782, 3.213, 18.98], [9.412, 0.824, 19.289], [3.499, 6.181, 15.622], [10.228, 2.392, 18.752], [10.411, 2.625, 23.505], [7.668, 10.196, 14.731], [5.981, 6.246, 15.707], [2.072, 8.032, 19.792]]}, "structure_after_r2SCAN": {"cell_angstrom": [10.5, 10.5, 33.0], "elements": "Si O O O O Si Si O O O Si O Si O O Si Si O Si Si O O O O O O O Si O O Si O O O O O O O Si O Si Si O O Si O Si O O O O Si O O O O Si O O O Si O O Si O O Si O O Si Si Si O O O O Hf O O Hf Hf O O O O O Hf O O O O O Hf O O O Hf O O O O O O Hf O O Hf Hf Hf O O O O O Hf O O Hf Hf Hf O O Hf O O Hf O O O O Hf Hf O O Hf O Hf O Hf Hf O Hf Hf O W W O O O W O O O W O W O O O O O O O O O O O W O O O O O O O O O O W O W O O W W O O W O O O W", "tags": "111110100100100011010101010011010011110010011010100100100001111001011011112111211211121112121122212211112122121221111112222221212122112222122222111111111111111111111111111111111111111111111111", "positions_angstrom": [[7.573, 3.071, 13.977], [6.831, 8.297, 12.762], [2.52, 8.548, 11.008], [8.467, 10.125, 12.418], [8.242, 4.191, 13.008], [1.683, 9.349, 5.931], [9.145, 6.904, 9.65], [3.358, 4.165, 8.527], [4.925, 0.256, 5.689], [8.78, 8.367, 10.331], [9.61, 0.079, 6.116], [5.833, 0.377, 8.156], [3.184, 2.028, 11.454], [0.012, 7.313, 8.808], [5.95, 8.423, 5.359], [5.747, 9.278, 8.425], [8.294, 1.912, 10.005], [2.393, 3.364, 11.862], [7.364, 8.308, 6.203], [5.984, 1.382, 11.947], [2.105, 6.207, 7.774], [0.196, 4.533, 12.349], [8.967, 1.576, 5.937], [6.92, 1.875, 13.14], [4.511, 8.769, 7.48], [5.766, 8.855, 10.005], [7.072, 8.589, 7.787], [4.584, 9.181, 5.886], [9.169, 0.561, 10.21], [2.42, 0.655, 11.902], [1.116, 0.447, 8.236], [4.618, 2.195, 12.142], [8.209, 4.13, 6.628], [3.106, 8.949, 5.208], [8.97, 8.191, 14.258], [2.36, 6.126, 12.215], [6.791, 1.688, 10.578], [5.509, 10.339, 12.06], [8.014, 2.541, 6.86], [8.266, 6.064, 8.528], [7.878, 9.213, 13.598], [0.682, 6.831, 7.403], [0.907, 7.991, 6.324], [0.268, 9.503, 11.767], [5.71, 8.786, 11.659], [1.533, 2.036, 8.221], [9.308, 9.719, 11.099], [8.243, 2.182, 8.431], [1.45, 5.032, 10.069], [2.145, 10.183, 7.243], [6.48, 2.259, 6.452], [1.698, 9.908, 11.154], [10.131, 0.107, 7.673], [10.202, 5.732, 6.747], [9.527, 1.801, 17.391], [7.892, 6.78, 6.034], [8.597, 5.654, 6.978], [3.987, 2.076, 7.261], [8.492, 9.428, 5.796], [9.073, 5.867, 10.914], [1.627, 4.763, 11.67], [3.665, 6.426, 9.952], [9.007, 3.181, 10.73], [5.31, 1.259, 6.893], [0.48, 10.253, 5.237], [3.49, 1.921, 9.87], [3.064, 2.584, 8.459], [1.342, 10.372, 9.675], [4.629, 7.654, 12.041], [2.675, 5.5, 9.094], [3.272, 7.174, 11.348], [9.21, 4.453, 11.72], [1.081, 6.722, 19.646], [4.147, 3.248, 18.78], [1.116, 9.418, 26.42], [5.19, 9.924, 18.62], [6.378, 9.479, 22.951], [6.414, 8.012, 24.404], [8.115, 9.418, 26.418], [3.04, 9.596, 22.847], [1.18, 6.875, 24.121], [2.867, 9.092, 28.232], [2.852, 5.544, 24.577], [6.382, 0.29, 24.596], [-0.436, 8.081, 24.028], [1.112, 1.445, 26.218], [-0.511, 4.371, 22.572], [1.11, 10.597, 22.646], [4.504, 5.647, 22.618], [4.616, 4.166, 26.418], [6.547, 2.806, 23.953], [8.116, 4.17, 26.422], [4.602, 6.99, 24.123], [2.814, 8.138, 24.3], [2.865, 1.399, 28.173], [-0.636, 6.651, 28.183], [2.867, 10.531, 26.702], [6.446, 3.792, 14.886], [6.366, 6.65, 28.178], [1.117, 4.17, 26.417], [8.155, 0.354, 22.617], [4.691, 8.363, 22.606], [4.682, 0.334, 22.689], [4.62, 1.724, 24.083], [-0.632, 3.84, 28.232], [6.274, 5.537, 24.548], [4.615, 7.945, 27.808], [-0.635, 10.533, 26.703], [6.113, 4.435, 22.797], [6.364, 3.84, 28.234], [-0.598, 5.572, 24.515], [-0.635, 9.093, 28.232], [8.113, 1.446, 26.222], [2.877, 0.318, 24.524], [2.815, 4.241, 22.901], [2.828, 2.799, 24.38], [1.14, 3.041, 22.575], [8.123, 1.585, 24.189], [8.142, 6.826, 24.044], [8.115, 7.946, 27.809], [8.117, 6.697, 26.224], [2.867, 6.65, 28.18], [4.615, 2.694, 27.808], [4.613, 1.445, 26.222], [-0.635, 1.4, 28.175], [1.098, 1.631, 24.032], [6.364, 9.091, 28.233], [7.93, 6.044, 18.619], [4.613, 6.693, 26.225], [2.551, 4.141, 20.691], [8.116, 2.694, 27.808], [1.115, 7.947, 27.812], [4.525, 3.131, 22.59], [3.103, 9.324, 20.266], [-0.634, 5.285, 26.709], [4.617, 9.416, 26.416], [2.866, 5.283, 26.707], [6.366, 1.399, 28.179], [-0.768, 9.592, 22.749], [6.366, 5.282, 26.706], [1.114, 6.697, 26.227], [1.116, 2.695, 27.804], [6.367, 10.533, 26.705], [2.865, 3.841, 28.232], [2.709, 7.986, 15.358], [7.008, 10.312, 19.278], [-0.321, 4.391, 18.51], [7.765, 7.66, 16.594], [9.628, 9.892, 16.247], [4.837, 4.793, 14.786], [2.974, 8.791, 13.891], [7.184, 0.624, 17.338], [1.143, 5.569, 22.602], [9.701, 5.988, 19.073], [8.087, 8.272, 22.578], [3.392, 9.824, 18.427], [9.442, 3.166, 20.872], [3.481, 9.026, 16.695], [0.933, 7.878, 15.557], [6.084, 1.725, 19.581], [9.552, 5.844, 20.821], [1.785, 8.084, 21.968], [6.162, 4.336, 20.649], [6.516, 9.827, 20.887], [8.033, 5.207, 22.747], [10.029, 7.34, 17.779], [2.963, 0.985, 18.22], [9.528, 7.525, 15.922], [8.59, 2.23, 14.972], [-0.635, 0.29, 24.553], [0.875, 2.215, 19.307], [7.839, 3.305, 18.719], [3.692, 3.682, 15.413], [4.614, 4.916, 13.103], [5.96, 4.673, 17.682], [1.574, 9.094, 18.452], [3.1, 1.505, 20.88], [5.306, 7.339, 18.174], [2.644, 2.666, 19.736], [7.897, 8.947, 18.811], [6.493, 6.457, 17.329], [9.517, 5.875, 15.552], [-0.264, 9.114, 20.661], [8.493, 0.723, 16.13], [6.023, 3.446, 19.146], [8.586, 0.929, 19.666], [3.391, 6.361, 15.253], [9.477, 2.465, 19.176], [9.631, 2.839, 23.922], [7.469, 10.227, 14.81], [5.843, 6.286, 15.643], [1.296, 8.389, 20.208]]}, "notes_on_the_results": {"note": "This is one small cell. Its step scatters from cell to cell by 0.6 to 1.2 V, depending on the layer, so only the mean of many is a prediction. A state's shares are as the DFT code divides it among the atoms, and another division would give other shares. In 25 of the 108 cells in the mean, cutting 3 bonds or fewer would part the two films. The other 83 have a mean shift of −0.36 ± 0.10 V."}, "run_times": ["melt and quench of 2 cells with the learned potential PET-MAD, 64 runs (192 atoms): 2,823 to 6,207 s each on 4 vCPUs (AMD EPYC, Intel Xeon).", "r²SCAN relaxation, 128 runs (192 atoms): 179 to 1,510 s each on 16 vCPUs (AMD EPYC, Intel Xeon).", "HSE06 single point, 4 runs (192 atoms): 663 to 1,367 s each on 16 vCPUs (AMD EPYC, Intel Xeon)."]}